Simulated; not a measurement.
{"formula": "VMnAl", "space_group": "I4mm", "property": "altermagnetism and spin splitting", "method": {"name": "r²SCAN", "program": "dft", "known_error": "Its classing of a given order agreed with a second analysis for all 137 antiferromagnets in our tests, so it is as sure as the calculated order and structure."}, "notes": ["In the calculated order, spins are opposed in all of the Mn–V pairs at 2.54 Å and in none of the Mn–Mn pairs at 3.09 Å. The real crystal's pattern can be another.", "The remaining notes are on the crystal's structure and ground state.", "r²SCAN can give a metal moments that are too large, or that the real one lacks, and can choose the wrong order.", "r²SCAN's large moments on V made several metals' volumes over 5% too large in our tests."], "caution": "The crystal's structure or ground state is in some doubt; see the notes after the results.", "values": {"is_altermagnet": false, "largest_spin_moment_within_a_sphere_μB": 2.9}, "structure": {"cell": {"a": 3.086, "c": 8.77}, "sites": [["V", "2a", 0, 0, 0], ["Mn", "2a", 0, 0, 0.3529], ["Al", "2a", 0, 0, 0.6787]], "relaxed_in": "r²SCAN", "starting_structure": "a calculated one from the Open Quantum Materials Database"}, "ground_state": {"method": "r²SCAN", "program": "dft", "energy_above_hull_meV_per_atom": 31, "magnetic_order": "antiferromagnetic"}, "notes_on_the_results": {"notes": ["It isn't an altermagnet, since a translation takes one spin's atoms to the other's, which makes the two spins' bands the same at every k-point. None of the orders that were searched is one.", "The remaining notes are on the crystal's structure and ground state.", "Against the structure on which the magnetic orders were first compared, the lowest one's relaxation strains the crystal by up to 3.5%."]}}